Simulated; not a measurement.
{"formula": "SrAu3Al2", "space_group": "Pnma", "property": "Mössbauer parameters", "of": {"nucleus": "197Au"}, "method": {"name": "r²SCAN", "program": "dft", "known_error": "Those of linear gold(I) were 11 to 38% too small, and those of square-planar gold(III) up to 1.9 mm/s off, most of all where the measured one is near zero."}, "notes": ["Spin–orbit coupling is left out, which can move the gradients at and beside Au. In our tests it moved some heavy elements' by next to nothing, and Bi's in Bi₂Se₃ by over half.", "Where the asymmetry is near 1, the signs and Vzz's axis say little.", "The line was fitted to shifts from −1.47 to +2.45 mm/s, so one outside that range may be further off."], "structure": {"cell": {"a": 13.21, "b": 5.512, "c": 6.904}, "sites": [["Sr", "4c", 0.0896, 0.25, 0.1538], ["Au", "4c", 0.2838, 0.25, 0.846], ["Au", "4c", 0.3069, 0.25, 0.4417], ["Au", "4c", 0.493, 0.25, 0.9068], ["Al", "8d", 0.1515, 0.4999, 0.6412]], "relaxed_in": "r²SCAN", "starting_structure": "a calculated one from the Materials Project"}, "values": {"sites": {"Au1": {"isomer_shift_mm_per_s": null, "quadrupole_splitting_mm_per_s": -1.95, "Vzz_1e21_V_per_m2": -18.3, "asymmetry": 0.2, "Vzz_axis": "at 33° to its shortest bond (to Al)"}, "Au2": {"isomer_shift_mm_per_s": null, "quadrupole_splitting_mm_per_s": -2.83, "Vzz_1e21_V_per_m2": -23.7, "asymmetry": 0.9, "Vzz_axis": "at 35° to its shortest bond (to Al)"}, "Au3": {"isomer_shift_mm_per_s": null, "quadrupole_splitting_mm_per_s": 3.06, "Vzz_1e21_V_per_m2": 25.7, "asymmetry": 0.88, "Vzz_axis": "at 88° to its shortest bond (to Al)"}}}, "ground_state": {"method": "r²SCAN", "program": "dft", "energy_above_hull_meV_per_atom": 0, "magnetic_order": "none"}, "notes_on_the_results": {"notes": ["The parameters are for atoms at rest. Velocities are for the γ ray of 77.3 keV. The splitting has the sign of eQVzz, for the ground level's tabulated quadrupole moment Q of +547 mb (Stone, IAEA, INDC(NDS)-0833, 2021). A site's number counts its element's sites in the structure's order.", "At Au1 the isomer shift comes out as +3.87 mm/s.", "At Au2 the isomer shift comes out as +4.11 mm/s.", "At Au3 the isomer shift comes out as +4.30 mm/s.", "By Löwdin's projections in the DFT code, Au1's d orbitals hold 9.62 electrons, and dxy + dx²−y² − (dxz + dyz)/2 − dz² is +0.08, with z along the axis of Vzz; Au2's d orbitals hold 9.63 electrons, and dxy + dx²−y² − (dxz + dyz)/2 − dz² is +0.08, with z along the axis of Vzz; Au3's d orbitals hold 9.63 electrons, and dxy + dx²−y² − (dxz + dyz)/2 − dz² is −0.08, with z along the axis of Vzz. These counts move charge from anions to cations, so they compare only between sites with like neighbours, and to about 0.03 electron. A positive imbalance makes Vzz more positive, but uneven p orbitals, which aren't counted, often outweigh it.", "The isomer shift is against a source in Pt, from the density at the nucleus by a straight line that is fitted to the measured shifts of 12 sites. It misses those by nearly a fifth of their range, so the shift isn't given as a value."]}, "run_times": {"this_property": ["r²SCAN single point with electric field gradients (24 atoms, 378 k-points): 2.2 min on 4 vCPUs (Intel Xeon).", "r²SCAN single point with electric field gradients on a coarser k-mesh as a check (24 atoms, 180 k-points): 3.0 min on 4 vCPUs (Intel Xeon).", "r²SCAN single point (24 atoms, 180 k-points): 34 s on 16 vCPUs (AMD EPYC).", "Together these used 30 vCPU-minutes."]}}